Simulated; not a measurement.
{"formula": "SrVAsO6", "space_group": "P-31c", "property": "electronic permittivity and Born charges", "method": {"name": "HSE06 perturbation theory, with the ions held, on the structure from r²SCAN", "program": "dft", "known_error": "In our tests of HSE06 on 19 crystals without moments, the electronic permittivity was typically 2% from the measured one, and at worst 35% too low."}, "notes": ["The indices and the reflectance, at normal incidence, hold well below the gap and above the vibrations, and the polarisability is by Clausius and Mossotti's relation. A single permittivity is a mean over directions, and the single index and the reflectance follow from the mean electronic permittivity. The principal indices are listed lowest first, and the birefringence is their spread.", "Tensors have x along a and y in the plane of a and b, and a Born tensor is that of the atom at its site's listed position, with a row for each direction of the field.", "The remaining notes are on the crystal's structure and ground state.", "The gap in r²SCAN is typically 20 to 30% too narrow, by our tests."], "caution": "Some of these results are doubtful; see the notes after them.", "values": {"electronic_permittivity": 4.13, "refractive_index": 2.03, "principal_refractive_indices": [1.767, 2.153, 2.153], "birefringence": 0.386, "reflectance_below_the_gap": 0.116, "electronic_polarisability_Å3_per_formula_unit": 13.9, "electronic_permittivity_tensor": [[4.63, 0, 0], [0, 4.63, 0], [0, 0, 3.12]], "born_charges_e": [{"site": "Sr", "mean": 2.78, "tensor": [[2.42, 0.2, 0], [-0.2, 2.42, 0], [0, 0, 3.49]]}, {"site": "V", "mean": 5.56, "tensor": [[6.57, 0, 0], [0, 6.57, 0], [0, 0, 3.56]]}, {"site": "As", "mean": 4.66, "tensor": [[6.13, 0, 0], [0, 6.13, 0], [0, 0, 1.72]]}, {"site": "O", "mean": -2.17, "tensor": [[-3.34, -0.66, 0.69], [-0.55, -1.7, -0.06], [0.55, -0.24, -1.46]]}]}, "structure": {"cell": {"a": 4.949, "c": 10.742}, "sites": [["Sr", "2b", 0, 0, 0], ["V", "2c", "1/3", "2/3", 0.25], ["As", "2d", "2/3", "1/3", 0.25], ["O", "12i", 0.0063, 0.3917, 0.653]], "relaxed_in": "r²SCAN", "starting_structure": "a calculated one from the Alexandria database"}, "ground_state": {"method": "r²SCAN", "program": "dft", "energy_above_hull_meV_per_atom": 58, "magnetic_order": "none"}, "notes_on_the_results": {"notes": ["The structure's stability wasn't tested in HSE06. In r²SCAN a vibration at Γ is imaginary, at 72i cm⁻¹."]}, "run_times": {"this_property": ["HSE06 single point (18 atoms, 32 k-points): 16 s on 16 vCPUs (AMD EPYC).", "HSE06 DFPT permittivity and Born charges with their ground state (18 atoms, 32 k-points, further k-points of its own for the field's response): 66 s on 16 vCPUs (AMD EPYC).", "Together these used 22 vCPU-minutes."]}}